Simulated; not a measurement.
{"formula": "MgTiO3", "space_group": "R-3", "property": "the optical frequencies, with the atoms that move in each", "method": {"name": "lattice dynamics at Γ, starting from the crystal as relaxed in BEEF-vdW", "program": "VASP 6.6.1", "run_in": "BEEF-vdW", "as_run": ["VASP calculated the vibrations at Γ from displacements in BEEF-vdW, for the relaxed crystal."], "in_general": "The harmonic frequencies at the zone centre of the primitive cell are calculated in the ground state's own method and magnetic order, for a metal or an insulator. They leave out the longitudinal shift, anharmonicity and the rest of the zone, so they can't show that a crystal is stable. Against 15 or more crystals' measurements, r²SCAN's and HSE06's highest frequency was typically 2 or 3% off, more if soft. Our DFT code gives the force constants, or VASP the forces on displaced atoms, from which our own scripts take them. The scripts impose the crystal's symmetry and the acoustic sum rule, and find the modes."}, "notes": ["VASP calculated the vibrations at Γ from displacements in BEEF-vdW, for the relaxed crystal."], "structure": {"cell": {"a": 5.112, "c": 14.09}, "sites": [["Mg", "6c", 0, 0, 0.1448], ["Ti", "6c", 0, 0, 0.3572], ["O", "18f", 0.0158, 0.3712, 0.9201]], "relaxed_in": "BEEF-vdW", "starting_structure": "a measured one from the Crystallography Open Database"}, "values": {"lowest_optical_vibration_at_Γ_in_cm⁻¹": 213, "highest_vibration_at_Γ_without_the_longitudinal_shift_in_cm⁻¹": 689}, "notes_on_the_results": {"notes": ["Optical vibrations at Γ in cm⁻¹, each with the element that has the largest share of its kinetic energy: 213 (74% Ti), 244 (×2, 51% O), 269 (×2, 77% O), 288 (73% Mg), 291 (54% O), 302 (×2, 57% O), 308 (×2, 59% Mg), 333 (×2, 74% Mg), 384 (98% O), 392 (50% O), 423 (×2, 93% O), 463 (99% O), 465 (×2, 62% O), 471 (64% O), 526 (×2, 85% O), 620 (×2, 84% O), 683 (92% O), 689 (98% O). In a polar crystal these are the transverse frequencies.", "Each element's frequency in cm⁻¹, if one of its atoms moved in every primitive cell, all in step, with the other atoms held, as a root mean square over sites and directions: Mg 305, Ti 338 and O 448. The root mean square of all the frequencies at Γ, with the three acoustic ones as zero, is 403 cm⁻¹."]}, "run_times": {"this_calculation": ["VASP, BEEF-vdW forces in one displaced cell for Γ phonons, 10 runs (10 atoms, 98 k-points): 87 s to 3.0 min each on 16 vCPUs, summing to 23 min."]}}